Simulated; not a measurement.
{"formula": "ZnGa7", "space_group": "Fm-3m", "property": "relaxed structure and formation energy", "method": {"name": "r²SCAN", "program": "dft", "known_error": "On alloys and other crystals with few anions or none in our tests, it missed measured formation enthalpies by 0.05 eV per atom and volumes by 1.5% on average. Its competing phases and elements may have used any of our builds. Put on one zero, their energies agreed within 0.13 meV per atom in nine of ten, but about one magnetic run in fifty ended in another state."}, "notes": ["A learned potential took the relaxation's first steps, and DFT finished it. No distortion of lower symmetry was looked for, except any that an order of spins or orbitals brings, so the crystal may be unstable against one.", "The hull is built from a list of measured and predicted phases of these elements, in the same method. Most of those were relaxed by a learned potential and then loosely by DFT, which in a few left the potential's cell as it was.", "The states at the Fermi level are averaged over about 0.1 eV.", "A label such as Ga1 counts that element's sites, in the structure's order.", "The formation energy is relative to hcp Zn and α-Ga.", "Our list of phases has no other structure of this formula, so none was compared."], "values": {"formation_energy_eV_per_atom": 0.135, "energy_above_hull_meV_per_atom": 135, "cohesive_energy_eV_per_atom": 2.53, "band_gap_eV": 0.0, "states_at_fermi_level_per_eV_per_atom": 0.33, "unenhanced_sommerfeld_coefficient_mJ_per_K2_per_mol_of_atoms": 0.79, "density_g_per_cm3": 6.61, "volume_Å3_per_atom": 17.37, "magnetic_order": "none", "dimensions_of_bonding": 3, "is_polar": false, "nearest_neighbours_Å": {"Ga–Ga": 2.91, "Zn–Ga": 2.91}, "neighbours": {"Zn": "12 Ga at 2.91 Å [cuboctahedron]", "Ga1": "12 Ga at 2.91 Å [cuboctahedron]", "Ga2": "2 Zn at 2.91 Å and 10 Ga at 2.91 Å [cuboctahedron]"}, "lowest_mixture_of_other_formulas": [{"formula": "Ga", "share_of_atoms": 0.875}, {"formula": "Zn", "share_of_atoms": 0.125}], "energy_above_that_mixture_meV_per_atom": 135}, "structure": {"cell": {"a": 8.222}, "sites": [["Zn", "4a", 0, 0, 0], ["Ga", "4b", 0.5, 0.5, 0.5], ["Ga", "24d", 0, 0.25, 0.25]], "relaxed_in": "r²SCAN", "before_relaxation": {"source": "a calculated one from the Alexandria database", "space_group": "Fm-3m", "cell": {"a": 8.359}, "sites": [["Zn", "4a", 0, 0, 0], ["Ga", "4b", 0.5, 0.5, 0.5], ["Ga", "24d", 0, 0.25, 0.25]]}}, "notes_on_the_results": {"notes": ["The relaxed crystal is itself among the listed phases, one from Alexandria.", "No moments survive from a start with parallel spins."]}, "run_times": {"relaxation_and_ground_state": ["The learned potential PET-MAD, first guess at the structure, which DFT may not use (8 atoms): 15 s on 4 vCPUs (AMD EPYC).", "r²SCAN single point, 3 runs (8 atoms): from 6 s (6×6×6 k-mesh, spin-polarised, light settings) to 7 s (4×4×4 k-mesh, spin-polarised) on 4 vCPUs (AMD EPYC), summing to 19 s.", "r²SCAN relaxation, 2 runs (8 atoms): 9 s (7×7×7 k-mesh, 4 steps) and 14 s (9×9×9 k-mesh, 5 steps) on 4 vCPUs (AMD EPYC).", "r²SCAN single point with band energies (8 atoms, 7×7×7 k-mesh, bands at 72 k-points): 12 s on 4 vCPUs (AMD EPYC).", "Together these used 4.6 vCPU-minutes."]}}